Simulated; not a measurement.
{"material": "amorphous Si₆₉B₃₁ oxide", "nominal_atomic_percent": {"B": 10.9, "O": 64.85, "Si": 24.25}, "how_its_cells_were_made": "The learned potential PET-MAD-S 1.6 cooled 6 melts of about 99 atoms (starting temperature 4400 to 4500 K) at 120 K/ps, with its pressure corrected to DFT's, to 45% of their starting temperature, and then to 300 K in a few ps. VASP, in r²SCAN+rVV10 without spin, then relaxed each glass's atoms and volume at 0 K. Springs kept the hot anions from pairing. So fast a quench leaves more disorder than a real glass has, and the composition may really crystallise or unmix.", "cell": "Number 3 of 6. One cell's values scatter about the glass's.", "atoms_in_the_cell": {"B": 10, "O": 63, "Si": 24}, "structure": {"method": "A learned potential's quench, last relaxed in r²SCAN+rVV10 by our DFT code.", "cubic_cell_side_angstrom": 10.95, "positions_angstrom": {"B": [[6.26, 9.64, 4.98], [0.47, 2.62, 2.38], [0.86, 2.92, 0.19], [7.77, 7.89, 9.23], [5.44, 7.08, 9.6], [7.88, 4.15, 10.43], [2.23, 8.19, 8.81], [7.45, 8.57, 0.42], [6.37, 1.51, 1.55], [7.73, 4.54, 6.42]], "O": [[9.7, 1.87, 8.95], [10.67, 3.67, 7.35], [4.72, 3.55, 8.74], [7.29, 3.51, 9.38], [6.18, 10.5, 6.05], [3.03, 0.06, 7.43], [2.84, 5.12, 7.72], [3.28, 5.19, 10.41], [6.27, 1.23, 0.21], [10.77, 10.62, 9.81], [5.33, 3.8, 3.66], [1.91, 1.98, 5.87], [0.05, 7.64, 1.14], [0.33, 0.04, 6.69], [4.98, 7.1, 10.89], [1.86, 7.56, 7.69], [6.44, 1.76, 4.86], [8.39, 8.33, 10.36], [9.58, 8.08, 3.28], [5.15, 8.87, 4.71], [8.47, 7.44, 8.18], [7.91, 10.94, 9.39], [1.39, 6.14, 5.7], [7.34, 7.62, 1.38], [7.4, 9.49, 4.2], [7.67, 5.49, 10.69], [10.3, 1.94, 5.25], [5.53, 6.33, 4.13], [10.56, 4.43, 4.81], [8.39, 3.41, 6.06], [0.61, 6.19, 3.23], [2.64, 7.37, 1.03], [9.2, 0.89, 0.46], [6.81, 5.18, 2.15], [3.78, 1.9, 4.31], [6.4, 7.96, 9.2], [4.99, 6.16, 8.71], [10.08, 2.38, 2.41], [6.66, 9.67, 0.4], [8.37, 5.71, 6.18], [8.98, 8.22, 5.81], [5.31, 1.42, 2.38], [0.93, 3.53, 1.41], [6.39, 1.82, 7.51], [1.36, 8.15, 9.86], [1.33, 1.81, 8.34], [6.52, 4.44, 7.04], [4.21, 5.51, 1.95], [6.46, 7.45, 6.35], [2.63, 0.06, 9.96], [9.29, 5.87, 1.9], [2.19, 4.14, 4.29], [8.72, 3.48, 0.33], [8.5, 0.58, 6.42], [3.87, 6.93, 6.05], [0.53, 3.58, 9.99], [3.45, 8.82, 8.86], [9.89, 10.34, 4.54], [0.99, 1.54, 0.26], [5.19, 10.73, 9.25], [1.37, 9.85, 0.89], [1.31, 1.99, 3.25], [7.52, 2.0, 2.11]], "Si": [[1.38, 8.26, 0.52], [8.9, 2.22, 1.33], [6.49, 10.86, 10.24], [2.31, 2.51, 4.41], [2.53, 6.42, 6.78], [0.07, 2.76, 8.65], [1.18, 0.04, 10.68], [6.93, 0.99, 6.22], [7.82, 6.07, 1.28], [5.22, 7.37, 5.32], [6.23, 3.3, 8.17], [9.38, 0.55, 9.84], [5.44, 5.23, 2.97], [8.03, 7.22, 6.64], [10.01, 3.38, 5.89], [5.28, 2.2, 3.82], [1.68, 0.91, 7.05], [8.95, 9.03, 4.41], [10.37, 6.94, 2.44], [9.99, 0.45, 5.75], [0.98, 5.22, 4.47], [3.92, 4.96, 8.92], [3.74, 6.28, 0.61], [3.64, 10.44, 8.86]]}}, "density": {"method": "The volume that VASP's r²SCAN+rVV10 gave after the learned potential's quench.", "known_error": "It was 4% from the measured density (root mean square) in 45 oxide glasses and dense films.", "g_per_cm3": 2.26}, "thermal_conductivity": {"method": "Calculated by the harmonic theory of Allen and Feldman, in r²SCAN+rVV10 without spin, by our plane-wave PAW DFT code. That relaxed the cell's atoms again at its volume, to 0.003 eV/Å, and found its force constants by perturbation theory, at 500 eV and Γ. They were interpolated to 4×4×4 wavevectors, with the long-ranged forces of the Born charges. A mode's diffusivity sums its couplings to the others by the heat flux, and we gave that sum's delta function a Gaussian's standard deviation of 1.7 meV, which is four spacings of the lower half of the modes. The modes have Bose–Einstein statistics, and the structure is frozen at every temperature. Anharmonicity, the long free paths of sound waves, any electrons' heat and a film's interfaces are left out.", "known_error": "It usually reads low, and it failed its check on films. For about 55 bulk oxide glasses at room temperature, it gave a median 0.8 of the measured value, and 0.65 to 1.1 for eight in ten. About a quarter of those were measured as diffusivities, which we multiplied by our own heat capacities. For 19 oxide and nitride films the median was 0.8 too, but that range was 0.5 to 1.6, and it predicted the changes between one laboratory's films no better than assuming none. In–Zn and In–Ga–Zn oxides read 0.45 to 0.75, and no oxide of Hf or Zr could be checked. Other temperatures are nearly unchecked, and the cold values can be much lower still, as Si₃N₄'s was at 100 K.", "at_300_k_w_per_m_k": 0.873, "along_x_y_and_z_at_300_k_w_per_m_k": [0.896, 0.764, 0.958], "by_temperature_w_per_m_k": {"100 K": 0.423, "150 K": 0.594, "200 K": 0.716, "250 K": 0.805, "300 K": 0.873, "400 K": 0.967, "500 K": 1.03, "600 K": 1.07}}, "dielectric_response": {"method": "Perturbation theory in r²SCAN+rVV10 by our DFT code, on a shifted 2×2×2 mesh, with the ions' part from the harmonic modes at Γ. One soft mode can dominate that part in a cell.", "known_error": "These weren't themselves checked against measurements. In 356 oxide cells both constants were a median 2% above those of a method in VASP, whose static constant erred by about 25% against measured oxides. That one was 1.6 to 1.8 times too high for five of nine films with much La or Zr, and only 0.4 to 0.6 of the four highest measured constants, those of Nb₂O₅, SrTa₂O₆, LaLuO₃ and a bismuth borate.", "electronic_dielectric_constant": 2.21, "static_dielectric_constant": 3.89, "mean_born_charges_e": {"B": 2.14, "O": -1.59, "Si": 3.28}}, "run_times": ["r²SCAN+rVV10 relaxation, perturbation theory with a field and Allen–Feldman sums in our DFT code (97 atoms): 368 s on 16 vCPUs (AMD EPYC)."]}